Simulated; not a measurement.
{"formula": "Ba4Sr2La2Co4O15", "space_group": "Cc", "property": "refractive index and optical absorption", "method": {"name": "r²SCAN+U by independent particles, moved to HSE06's gap, without excitons, local fields, phonons or spin–orbit coupling", "program": "dft", "known_error": "We have no test on magnets, and in our tests on 54 other crystals with direct gaps over 1.2 eV, it missed the refractive index measured below the gap by 3% on average."}, "notes": ["In a magnet one shift for all transitions is crude, and those within an ion's own shell, which colour many such crystals, are missing. r²SCAN+U misplaces the f levels of La, so the transitions from or to them are unreliable.", "The onsets share the error of HSE06's gap. In our tests on 44 magnetic insulators of 3d metals, HSE06 missed the measured gap, mostly an edge of absorption, by 0.7 eV on average, and was usually too wide.", "Coordinates of k are in the reciprocal axes of the conventional cell.", "The remaining notes are on the crystal's structure and ground state.", "In our tests on oxides, the gap in r²SCAN with a U missed measured ones by 0.5 eV on average, and was about as often too wide as too narrow.", "r²SCAN+U can choose the wrong magnetic order, or give one to a crystal that really has none."], "caution": "The crystal's structure or ground state is in some doubt; see the notes after the results.", "values": {"refractive_index_at_long_wavelengths": 2.04, "electronic_permittivity": 4.17, "refractive_index_at_589_nm": 2.12, "refractive_index_at_589_nm_by_polarisation": {"at 7° from c": 2.08, "along b": 2.13, "nearly perpendicular to the bc plane": 2.14}, "birefringence_at_long_wavelengths": 0.049, "birefringence_at_589_nm": 0.061, "abbe_number": 17, "onset_of_direct_absorption_at_1_per_μm_eV": 3.15, "onset_above_band_gap_eV": 0.06, "onset_of_direct_absorption_at_10_per_μm_eV": 3.88, "direct_absorption_at_589_nm_per_μm": 0, "efficiency_of_an_ideal_solar_cell_0.5_μm_thick_by_direct_absorption_percent": 2.9}, "structure": {"cell": {"a": 11.759, "b": 20.422, "c": 6.896, "beta": 90.67}, "sites": [["Ba", "4a", 0, 0.0859, 0], ["Ba", "4a", 0.0182, 0.4128, 0.4916], ["Ba", "4a", 0.2629, 0.1745, 0.4997], ["Ba", "4a", 0.2626, 0.3331, 0.1824], ["Sr", "4a", 0.2603, -0.0001, 0.6765], ["Sr", "4a", 0.4747, 0.2616, 0.8384], ["La", "4a", 0.0457, 0.2619, 0.8391], ["La", "4a", 0.2599, 0.4769, 0.8329], ["Co", "4a", 0.0203, 0.4124, 0.0002], ["Co", "4a", 0.2607, 0.1739, 0.0061], ["Co", "4a", 0.262, 0.3326, 0.6434], ["Co", "4a", 0.5001, 0.411, 0.0028], ["O", "4a", 0.0349, 0.1623, 0.6427], ["O", "4a", 0.1182, 0.0418, 0.4122], ["O", "4a", 0.1205, 0.4705, 0.1314], ["O", "4a", 0.1327, 0.3773, 0.83], ["O", "4a", 0.1328, 0.1949, 0.1389], ["O", "4a", 0.1423, 0.2934, 0.5098], ["O", "4a", 0.2593, 0.2479, 0.8343], ["O", "4a", 0.2637, 0.4163, 0.4962], ["O", "4a", 0.2715, 0.0911, 0.9128], ["O", "4a", 0.3831, 0.376, 0.8318], ["O", "4a", 0.3865, 0.2927, 0.4949], ["O", "4a", 0.3958, 0.1944, 0.1467], ["O", "4a", 0.3952, 0.0436, 0.4198], ["O", "4a", 0.3987, 0.4678, 0.1346], ["O", "4a", 0.4937, 0.1634, 0.6325]], "relaxed_in": "r²SCAN+U (U = 2.3 eV on Co)", "starting_structure": "a calculated one from the Materials Project"}, "ground_state": {"method": "r²SCAN+U", "program": "dft", "energy_above_hull_meV_per_atom": 0, "magnetic_order": "ferrimagnetic", "kind_of_order_is_decided_in_this_method": false}, "notes_on_the_results": {"notes": ["Every transition is moved up by 1.30 eV, which makes the least direct gap 3.13 eV, as in HSE06. The band gap in HSE06 is 3.09 eV, and without phonons nothing is absorbed between the two.", "The transition across r²SCAN+U's least direct gap, at the zone-boundary point k = (0, 1, 0), is forbidden or nearly so: its Kane energy 2|p|²/m is under 0.01 eV. The first transition at that point whose mean Kane energy is 1 eV or more lies 1.85 eV higher.", "Some polarisation reaches 1 per μm at 3.13 eV, and at 3.25 eV all of them do, a spread of 0.12 eV. The first polarisation lies along b and the last nearly perpendicular to the ab plane, 90° apart.", "Up to 10 eV, the mean ε₂, smoothed by 0.1 eV, has peaks of 2.8 at 5.2 eV and 3.8 at 7.7 eV.", "Sunlight (AM1.5G) offers 1.4 mA/cm² above the band gap of 3.09 eV, of which a film 500 nm thick on a mirror, with no reflection at its front, absorbs 1.1. With only the radiative loss of a perfect absorber with that gap, a film's efficiency would be 2.9%.", "The remaining notes are on the crystal's structure and ground state.", "The magnetic order is undecided, since the lowest states are too close to rank with confidence."]}, "run_times": {"this_property": ["HSE06 single point with band energies (54 atoms, 9 k-points, bands at 6 k-points, spin-polarised): 3.4 min on 32 vCPUs (AMD EPYC).", "r²SCAN+U single point with independent-particle optics (54 atoms, 48 k-points, 567 bands, k·p interpolation between the k-points, spin-polarised): 18 min on 16 vCPUs (Intel Xeon).", "r²SCAN+U single point with independent-particle optics (54 atoms, 48 k-points, 1 k-point for the optics, 226 empty bands, spin-polarised): 26 min on 16 vCPUs (Intel Xeon).", "Together these used 14 vCPU-hours."]}}